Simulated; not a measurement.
{"formula": "CaPtGe", "space_group": "P2_1/c", "property": "band gap", "method": {"name": "HSE06, without phonons or spin–orbit coupling", "program": "dft", "known_error": "In our tests HSE06 closed several narrow gaps, of up to 0.3 eV, and an optical one of 0.75 eV. A zero can also be false where the real crystal has a lower symmetry."}, "values": {"band_gap_eV": 0.0, "band_gap_with_spin_orbit_eV": null}, "structure": {"cell": {"a": 6.054, "b": 5.937, "c": 7.863, "beta": 118.13}, "sites": [["Ca", "4e", 0.2068, 0.132, 0.3871], ["Pt", "4e", 0.3781, 0.6015, 0.3096], ["Ge", "4e", 0.2277, 0.6261, 0.5507]], "relaxed_in": "r²SCAN", "starting_structure": "a calculated one from the Alexandria database"}, "ground_state": {"method": "r²SCAN", "program": "dft", "energy_above_hull_meV_per_atom": 7, "band_gap_eV": 0.0, "band_gap_with_spin_orbit_eV": 0.0, "magnetic_order": "none"}, "notes_on_the_results": {"notes": ["HSE06 with spin–orbit coupling wasn't run, since so plain a metal would have no gap with it either.", "The remaining notes are on the crystal's structure and ground state.", "The crystal lies 7 meV per atom above another structure of this formula, a measured one (COD 1527356) in space group Pnma."]}, "run_times": {"this_property": ["HSE06 single point with band energies (12 atoms, 80 k-points, bands at 6 k-points): 66 s on 16 vCPUs (Intel Xeon)."]}}